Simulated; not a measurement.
{"formula": "SrBi2Ta2O9", "space_group": "Cmc2_1", "property": "spontaneous polarisation and its reversal", "method": {"name": "r²SCAN+rVV10, by the Berry phase along a path from a relaxed non-polar structure, at 0 K", "program": "The DFT code, with our own scripts for that structure, the path, the branch and the barrier", "known_error": "In our tests on 22 ferroelectric phases, the polarisation at 0 K was typically 28% from the one measured at finite temperature and usually too high, by half or more in all five with barriers under 5 meV per atom. At worst it was 6.6 times the measured one in SrBi₂Ta₂O₉ and 3.5 times in Sn₂P₂S₆, or 1.9 and 2.3 times other published values, which we took up only after seeing those misses. No measurement tests the barrier or the field."}, "notes": ["The polarisation is the change from the reference, a non-polar structure halfway to the reversed crystal, on the one branch that the Berry phase follows over 7 points of a path from there to the crystal, which are interpolated and not relaxed. It is the charge that this route carries, and one that moves other atoms, or turns whole molecules, can give another size or the opposite sign.", "The reference was relaxed with its symmetry held, and is given with its own axes, origin and order of sites.", "The reference is the top of the path. Another route could be easier.", "The ideal field comes from the path's steepest slope of the energy against the polarisation, with the whole crystal turning over at once. Real crystals switch at far lower fields, by moving the walls between domains, if they don't break down first.", "References were sought only in the crystal's primitive cell. An antipolar order that needs a larger cell wasn't tried, and could lie far lower, even below the crystal.", "Where a cation has a lone pair, as Pb, Bi and Sn can, r²SCAN can greatly overstate the polar distortion, as it did in PbTiO₃ and Sn₂P₂S₆.", "The values leave out spin–orbit coupling.", "The remaining notes are on the crystal's structure and ground state.", "A crystal with this formula and space group has been made, but this one began from another, predicted structure, and needn't have the same arrangement of atoms.", "Without spin–orbit coupling, a wide gap in r²SCAN+rVV10 of an oxide of Bi is typically within about 10% of the measured edge of absorption.", "With spin–orbit coupling a gap in r²SCAN+rVV10 is usually too narrow, so it needn't be nearer the real one than the gap without."], "caution": "The crystal's structure or ground state is in some doubt; see the notes after the results.", "structure": {"cell": {"a": 30, "b": 5.529, "c": 5.512}, "sites": [["Sr", "4a", 0, 0.2452, 0], ["Bi", "8b", 0.1978, 0.2712, 0.564], ["Ta", "8b", 0.0691, 0.2536, 0.5001], ["O", "4a", 0, 0.2089, 0.5018], ["O", "8b", 0.0556, 0.5009, 0.7503], ["O", "8b", 0.0685, -0.0011, 0.2522], ["O", "8b", 0.131, 0.324, 0.5017], ["O", "8b", 0.2154, 0.39, 0.2151]], "relaxed_in": "r²SCAN+rVV10", "starting_structure": "a calculated one from the Materials Project"}, "values": {"spontaneous_polarisation_μC_per_cm2": 7.6, "switching_barrier_upper_bound_meV_per_atom": 10.9, "polar_well_depth_upper_bound_meV_per_atom": 10.9, "ideal_switching_field_upper_bound_MV_per_cm": 25.0, "its_components_along_the_axes_μC_per_cm2": {"c": 7.6}, "quanta_between_branches_μC_per_cm2": {"c": 19.3}, "shifts_along_the_polarisation_Å": {"Sr": 0.04, "Bi": 0.39, "Ta": 0.04, "O1": 0.05, "O2": 0.04, "O3": 0.05, "O4": 0.05, "O5": -0.16}, "reference_band_gap_eV": 2.28, "reference_energy_above_the_crystal_meV_per_atom": 10.9, "reference_structure": {"space_group": "Cmcm", "cell": {"a": 29.448, "b": 5.493, "c": 5.611}, "sites": [["Sr", "4c", 0, 0.2466, 0.25], ["Bi", "8g", 0.2011, 0.7524, 0.25], ["Ta", "8g", 0.0701, 0.7462, 0.25], ["O", "4c", 0, 0.7912, 0.25], ["O", "8e", 0.0699, 0, 0], ["O", "8e", 0.2757, 0, 0], ["O", "8e", 0.4436, 0, 0], ["O", "8g", 0.1329, 0.67, 0.25]]}}, "measured": ["Measured: spontaneous polarisation 5.8 μC/cm² (ceramic, 298 K)."], "ground_state": {"method": "r²SCAN+rVV10", "program": "dft", "energy_above_hull_meV_per_atom": 120, "magnetic_order": "none"}, "notes_on_the_results": {"notes": ["The shifts of the crystal's sites run from the reference to the crystal, and are measured from the mean of the O atoms. The largest shift in any direction is 0.68 Å, of O.", "The path has a gap at every point that was calculated.", "Another reference, in space group I4/mmm, lies 93.3 meV per atom above the crystal. Its unrelaxed path's barrier is 93.3 meV per atom. It gives the same polarisation.", "The remaining notes are on the crystal's structure and ground state.", "The crystal's relaxation moved far from the starting structure.", "The crystal lies 120 meV per atom above another structure of this formula, a measured one (COD 1525918) in space group Cmc2_1 too but with its atoms arranged differently."]}, "run_times": {"this_property": ["r²SCAN+rVV10 relaxation, 5 runs (28 atoms): from 16 s (20 k-points, 8 steps) to 21 s (20 k-points, 4 steps) on 16 vCPUs (AMD EPYC), summing to 94 s.", "r²SCAN+rVV10 single point with band energies, 3 runs: from 8 s (14 atoms, 40 k-points, bands at 65 k-points) to 18 s (28 atoms, 20 k-points, bands at 43 k-points) on 16 vCPUs (AMD EPYC), summing to 37 s.", "r²SCAN+rVV10 single point with band energies, 2 runs (14 atoms, 40 k-points): 10 s (bands at 15 k-points) and 21 s (bands at 27 k-points) on 4 vCPUs (AMD EPYC).", "r²SCAN+rVV10 single point with Berry-phase polarisation, 13 runs (28 atoms, 5×5×5 k-mesh): 17 to 26 s each on 16 vCPUs (AMD EPYC), summing to 4.8 min.", "r²SCAN+rVV10 single point (14 atoms, 160 k-points): 12 s on 4 vCPUs (AMD EPYC).", "Together these used 1.9 vCPU-hours."]}}